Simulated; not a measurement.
{"formula": "RaMgSi", "space_group": "P4/nmm", "property": "electric field gradients and quadrupole couplings", "method": {"name": "r²SCAN", "program": "dft", "known_error": "In our tests on 74 crystals, 83 quadrupole couplings of various elements lay typically 10% from the measured ones, and within 25% four times in five, though small ones can be far off."}, "notes": ["The gradients are for atoms at rest. Vzz is the tensor's principal value of largest size. A coupling is the size of eQVzz/h, for the isotope's tabulated quadrupole moment Q (Stone, IAEA, INDC(NDS)-0833, 2021).", "We haven't compared a gradient at Ra with measurement, so the known error doesn't cover it.", "The values leave out spin–orbit coupling.", "The remaining notes are on the crystal's structure and ground state.", "Nearly all the compounds of Ra from which the hull is built are copies of like elements' compounds, so a missing competing phase is likelier than usual."], "caution": "Some of these results are doubtful; see the notes after them.", "values": {"sites": {"Ra": {"Vzz_1e21_V_per_m2": 9.52, "asymmetry": 0.0}, "Mg": {"Vzz_1e21_V_per_m2": 0.04, "asymmetry": 0.0, "Vzz_axis": "along c", "isotope": "25Mg", "quadrupole_coupling_size_MHz": 0.194, "highest_NQR_line_MHz": 0.058}, "Si": {"Vzz_1e21_V_per_m2": 0.89, "asymmetry": 0.0}}}, "structure": {"origin_choice": 2, "cell": {"a": 4.707, "c": 8.125}, "sites": [["Ra", "2c", 0.25, 0.25, 0.3382], ["Mg", "2a", 0.75, 0.25, 0], ["Si", "2c", 0.25, 0.25, 0.8055]], "relaxed_in": "r²SCAN", "starting_structure": "a guess, made by putting other elements into another crystal's structure, with its cell estimated from like compounds, by learned potentials and a fit to DFT's volumes"}, "ground_state": {"method": "r²SCAN", "program": "dft", "energy_above_hull_meV_per_atom": 0, "magnetic_order": "none"}, "notes_on_the_results": {"notes": ["At Ra and Si, a coarser mesh of k-points may change the gradient by up to a quarter, or by 0.04 × 10²¹ V/m² where it is small."]}, "run_times": {"this_property": ["r²SCAN single point with electric field gradients (6 atoms, 2,250 k-points): 16 s on 16 vCPUs (Intel Xeon).", "r²SCAN single point with electric field gradients (6 atoms, 1,000 k-points): 23 s on 4 vCPUs (Intel Xeon).", "Together these used 5.8 vCPU-minutes."]}}